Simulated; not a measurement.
{"formula": "MgSiP2", "space_group": "I-42d", "property": "relaxed structure and ground state", "method": {"name": "HSEsol", "program": "dft", "in_general": "The crystal is relaxed with density functional theory in a plane-wave PAW code, using HSEsol, a hybrid of PBEsol with a quarter of exact exchange at short range, with spin. DFT starts from a learned potential's guess (PET-MAD or PET-OMat) where that lies near the starting structure, and from the starting structure too where the guess goes far. A few collinear magnetic orders are tried wherever a moment survives, and the relaxation keeps the starting symmetry unless such an order lowers it. All this is at 0 K, for perfectly ordered crystals, without zero-point energy, spin–orbit coupling, a Hubbard U or long-range dispersion forces. Here r²SCAN relaxes each crystal first and searches its magnetic orders. HSEsol then relaxes it again on a coarser k-mesh, and its energy is corrected to the usual mesh by the change that r²SCAN shows between the two. In HSE06, where we tested it, that leaves an error of about 2 meV per atom in an insulator, and up to 20 in a metal. Where both functionals give a crystal no moments and a gap of over 0.15 eV, and r²SCAN shows that the coarser mesh displaces its structure, that is corrected in the same way.", "caveats": ["HSEsol keeps HSE06's screening length, which HSE06's authors chose partly by its agreement with 13 solids' measured band gaps, and this crystal may have been among them."]}, "values": {"volume_Å3_per_atom": 20.49, "density_g_per_cm3": 2.32, "formation_energy_eV_per_atom": -0.491, "band_gap_eV": 1.85, "least_direct_gap_eV": 1.85, "magnetic_order": "none"}, "structure": {"cell": {"a": 5.7, "c": 10.094}, "sites": [["Mg", "4a", 0, 0, 0], ["Si", "4b", 0, 0, 0.5], ["P", "8d", 0.293, 0.25, 0.125]], "relaxed_in": "HSEsol", "starting_structure": "a calculated one from the Open Quantum Materials Database", "before_relaxation": {"space_group": "I-42d", "cell": {"a": 5.737, "c": 10.253}, "sites": [["Mg", "4a", 0, 0, 0], ["Si", "4b", 0, 0, 0.5], ["P", "8d", 0.2911, 0.25, 0.125]]}}, "notes_on_the_results": {"notes": ["Relaxed MgSiP₂: space group I-42d, 8 atoms in the primitive cell, 20.49 Å³ per atom, 2.32 g/cm³", "Neighbours: Mg has 4 P at 2.53 Å [MgP₄ tetrahedron, angles 104 to 120°]. Si has 4 P at 2.24 Å [SiP₄ tetrahedron]. P has 2 Si at 2.24 Å (116° apart) and 2 Mg at 2.53 Å. The shortest Mg–Mg distance is 3.81 Å, Mg–Si 3.81 Å and Si–Si 3.81 Å.", "Formation energy: −0.491 eV per atom, from hcp Mg (space group P6_3/mmc), Si (space group Fd-3m) and black P (space group Cmce; measured enthalpies start from red P or else from white P, which lies higher).", "Magnetism: no moments.", "r²SCAN had relaxed the crystal to 20.86 Å³ per atom.", "Band gap (HSEsol): 1.85 eV, direct, at Γ. On this structure r²SCAN's gap is 1.56 eV, and direct."]}, "run_times": {"this_calculation": ["r²SCAN single point, 4 runs (8 atoms): from 5 s to 12 s (both of those: 245 k-points) on 4 vCPUs, summing to 34 s.", "r²SCAN relaxation (8 atoms, 75 k-points, 4 steps): 11 s on 4 vCPUs (AMD EPYC).", "HSEsol relaxation (8 atoms, 32 k-points, 4 steps): 2.3 min on 16 vCPUs (AMD EPYC).", "r²SCAN single point with band energies, 2 runs (8 atoms, 75 k-points): 9 s (bands at 3 k-points) and 14 s (bands at 50 k-points) on 4 vCPUs (Intel Xeon).", "HSEsol single point with band energies (8 atoms, 75 k-points, bands at 2 k-points): 52 s on 16 vCPUs (AMD EPYC).", "Together these used 56 vCPU-minutes."]}}